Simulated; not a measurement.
{"formula": "ScAgGe2", "space_group": "P4/mmm", "property": "Bader charges", "method": {"name": "r²SCAN, with Bader's analysis of the density", "program": "our DFT code", "known_error": "In our tests on over 100 crystals, our DFT code's and VASP's mean charges of an element differed by 0.01 e in the median, and by about 0.3 e at most, in perchlorates, where our DFT code's match a calculation with all the electrons."}, "notes": ["A Bader charge is not an oxidation state: in a salt it's usually smaller, and in an alloy it also counts how the atoms share the space.", "Our own script averages the atoms' charges, and gives any maximum of the density on a bond between two like atoms of a non-metal or metalloid to those atoms.", "Electrons between the atoms, as in an electride, count as an atom's unless the density has a maximum there."], "structure": {"cell": {"a": 4.267, "c": 3.92}, "sites": [["Sc", "1a", 0, 0, 0], ["Ag", "1c", 0.5, 0.5, 0], ["Ge", "2e", 0, 0.5, 0.5]], "relaxed_in": "r²SCAN", "starting_structure": "a calculated one from the Alexandria database"}, "values": {"mean_charges_e": {"Sc": 1.51, "Ag": -0.32, "Ge": -0.59}, "mean_basin_volumes_Å3": {"Sc": 11.2, "Ag": 18.9, "Ge": 20.7}}, "ground_state": {"method": "r²SCAN", "program": "our DFT code", "energy_above_hull_meV_per_atom": 142, "magnetic_order": "none"}, "run_times": {"this_property": ["Our DFT code, r²SCAN single point with Bader charges (4 atoms, 2,904 k-points): 17 s on 4 vCPUs (AMD EPYC)."]}}